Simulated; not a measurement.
{"formula": "Ba2Pt2In", "space_group": "C2/c", "property": "optical response and colour of a metal", "method": {"name": "r²SCAN", "program": "dft", "known_error": "In our tests on 21 metals, its reflectance near 633 nm missed the measured one by 4 percentage points in the median, but by 19 to 28 in copper, TiN and AuAl₂, and in an earlier test by 38 in VN."}, "notes": ["The spectrum is that of independent particles, without local fields or spin–orbit coupling. The free electrons' damping isn't calculated, but taken as 0.1 eV. The transitions between bands are smeared by 0.1 eV, and their lifetimes, which would smooth peaks and dips, are left out.", "A reflectance is a flat surface's at normal incidence, and the colour is that of its mirror reflection in daylight. They and ε are means over polarisations. The film is free-standing and has that mean ε, and the sunlight is AM1.5G. The sphere is far smaller than the wavelength, and a value for a range is a mean over photon energy.", "The lowest plasmon is taken as the first energy at which ε₁ rises through zero with an ε₂ under 2, or under 5 if that zero is sharp. The strongest peak of energy loss can lie far higher. Over 8 eV ε₁ often grazes zero, so the plasmon can be many eV wide, and another zero could have counted. Its energy hasn't been tested against measurement."], "values": {"unscreened_plasma_energy_of_free_electrons_eV": 1.95, "least_unscreened_plasma_energy_over_polarisations_eV": 1.58, "polarisation_of_plasmon_and_onset": "in the direction in which the crystal conducts best", "lowest_plasmon_eV": 9.6, "interband_onset_eV": null, "reflectance_percent": {"450 nm": 40, "550 nm": 53, "633 nm": 55, "650 nm": 55}, "permittivity_at_633_nm": {"ε1": -3.3, "ε2": 17}, "interband_ε2": {"0.5 eV": 58, "0.75 eV": 42, "1 eV": 30, "1.25 eV": 24, "1.5 eV": 22, "2 eV": 17, "3 eV": 7.8, "5 eV": 5.7}, "plasmonic_quality_−ε1/ε2_at_633_nm": 0.19, "colour_CIELAB": {"L*": 77, "a*": 0, "b*": 12, "C*": 12}, "sunlight_absorbed_by_an_opaque_piece_percent": 47, "daylight_through_a_10_nm_film_percent": 35, "width_of_hyperbolic_range_eV": 0.0, "absorption_of_a_small_sphere_in_water_um2_per_um3": {"400 to 700 nm": 23, "700 to 1350 nm": 5.6}, "mean_interband_ε2_from_800_to_2500_nm": 33}, "structure": {"cell": {"a": 10.585, "b": 6.315, "c": 8.481, "beta": 102.9}, "sites": [["Ba", "8f", 0.1462, 0.1418, 0.1441], ["Pt", "8f", 0.1381, 0.3627, 0.5014], ["In", "4e", 0, 0.6237, 0.25]], "relaxed_in": "r²SCAN", "starting_structure": "a calculated one, made by putting other elements into a structure from the Materials Project or the Crystallography Open Database and relaxing it with the learned potential PET-OMat"}, "ground_state": {"method": "r²SCAN", "program": "dft", "energy_above_hull_meV_per_atom": 5, "magnetic_order": "none"}, "notes_on_the_results": {"notes": ["The DFT code found the electrons' ground state again for the spectrum, with its own PAW datasets, at the structure that an earlier build had relaxed. The spectrum's ε₁ includes, at each photon energy, the part from the empty bands above those that are summed, and from the atoms' cores where their datasets allow that.", "The free electrons' plasma energy is 1.95 eV (2.4 at 35° from c, 1.8 at 48° from a and 1.6 along b). The plasmon is given for light polarised in the direction in which the crystal conducts best. That polarisation's ε₁ first rises through zero at 0.21 eV, but with an ε₂ of 147 that is too damped to count as a plasmon. The lowest zero that is sharp, or has little loss, is the plasmon at 9.60 eV.", "Up to 8 eV, the mean ε₂ of the transitions between bands has a local peak of 9.5 at 4.1 eV. For light polarised in the direction in which the crystal conducts best, the ε₂ of the transitions between bands is already over 1 at 0.3 eV, the lowest energy that is looked at, so no onset is given. A clear window, in which it stays under 1 just above the plasmon, is looked for only where the plasmon lies under 5 eV.", "At 633 nm, by axis, ε is −10 + 18i at 28° from c, −0.60 + 20i at 40° from a and 0.98 + 14i along b. Depending on the polarisation, the reflectance runs from 47 to 63%, a contrast of 17 points by the unrounded values.", "The absorption of a small sphere of it in water has no strong, clear peak between 0.5 and 5 eV, but rises to 83 μm² per μm³ by 5 eV. The sphere's plasmon needs ε₁ near −3.5 and a small ε₂.", "From 2.28 eV to 4.25 eV, ε₁ is negative for one polarisation and positive for another, and that is the widest of several such stretches. But to count as hyperbolic it has to be larger in size than ε₂ in both, and no such range is 0.05 eV wide. Within that stretch it comes nearest at 2.93 eV, where ε is −2.5 + 8.2i at 11° from a and 2.2 + 7.3i along b.", "ε₁ only grazes zero at the plasmon of 9.60 eV, so a small change in ε₁ would remove that crossing. At energies just above the plasmon it stays under 0.01, and it turns negative again at 9.66 eV. Its widest positive stretch after that is from 9.92 eV to 20.37 eV."]}, "run_times": {"this_property": ["r²SCAN single point with independent-particle optics (10 atoms, 240 k-points, 117 empty bands, k·p interpolation between the k-points): 81 s on 16 vCPUs (Intel Xeon)."]}}